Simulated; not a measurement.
{"formula": "C26H30Cu2N4O10", "space_group": "P-1", "property": "magnetic ordering temperature, exchange couplings and magnons", "method": {"name": "r²SCAN+rVV10 fit to collinear orders' energies, with a classical Monte Carlo", "program": "The DFT code and UppASD 6.0.2", "known_error": "Our tests had too few crystals with such spins to give its error."}, "notes": ["These values belong to the calculated collinear order, which may well not be the real one, and another order would have others.", "The couplings are from the energies of collinear orders, with the relaxed crystal held. 11 runs were made, in cells of up to 144 atoms. The k-meshes have 8 to 18 points.", "This fit gave KCuF₃ five times its measured temperature, so with spins on Cu its temperatures may be far too high.", "The model leaves out anisotropy, which can hold a collinear order against a small gain.", "The Curie–Weiss temperature is much rougher than an ordering temperature, and can have the wrong sign where couplings compete.", "A coupling's neighbours are the number of such pairs that an atom of its first site has, on average.", "With the same couplings, quantum spins S would have mean-field and Curie–Weiss temperatures (S + 1)/S times as large as these classical ones.", "The remaining notes are on the crystal's structure and ground state.", "r²SCAN binds monovalent Cu in oxides too weakly against divalent Cu and the metal, by about 0.1 eV for each Cu atom in our test against measurement. So it makes Cu₂O unstable against CuO and Cu, though the real one is stable.", "Without a U, the gap in r²SCAN+rVV10 of a compound with moments on an open d shell can be several times too narrow.", "r²SCAN+rVV10 can choose the wrong magnetic order, or give one to a crystal that really has none."], "caution": "Some of these results are doubtful; see the notes after them.", "structure": {"cell": {"a": 8.358, "b": 8.44, "c": 10.898, "alpha": 69.17, "beta": 67.89, "gamma": 75.51}, "sites": [["N", "2i", 0.183, 0.3296, 0.0326], ["N", "2i", 0.2343, 0.9023, 0.1905], ["H", "2i", 0.0232, 0.6484, 0.0375], ["H", "2i", 0.0407, 0.9626, 0.1019], ["H", "2i", 0.0813, 0.6351, 0.8663], ["H", "2i", 0.1133, 0.5483, 0.3384], ["H", "2i", 0.1912, 0.4617, 0.5473], ["H", "2i", 0.2014, 0.2813, 0.1268], ["H", "2i", 0.2319, 0.8691, 0.8924], ["H", "2i", 0.3115, 0.4457, 0.2486], ["H", "2i", 0.358, 0.5631, 0.4079], ["H", "2i", 0.361, 0.1777, 0.5476], ["H", "2i", 0.3686, 0.615, 0.696], ["H", "2i", 0.4419, 0.7962, 0.691], ["H", "2i", 0.4434, 0.8319, 0.264], ["H", "2i", 0.4677, 0.3141, 0.5685], ["H", "2i", 0.4607, 0.2568, 0.1229], ["Cu", "2i", 0.0727, 0.973, 0.3814], ["C", "2i", 0.0082, 0.4026, 0.0287], ["C", "2i", 0.1318, 0.2783, 0.4025], ["C", "2i", 0.1767, 0.9108, 0.0888], ["C", "2i", 0.2152, 0.4388, 0.3508], ["C", "2i", 0.2586, 0.8461, 0.5856], ["C", "2i", 0.2827, 0.857, 0.9738], ["C", "2i", 0.2953, 0.4472, 0.453], ["C", "2i", 0.3083, 0.3053, 0.917], ["C", "2i", 0.3995, 0.8362, 0.1812], ["C", "2i", 0.4143, 0.7377, 0.6275], ["C", "2i", 0.4259, 0.2928, 0.4931], ["C", "2i", 0.4543, 0.7866, 0.9657], ["C", "2i", 0.4857, 0.2263, 0.9275], ["O", "2i", 0.0382, 0.2365, 0.5272], ["O", "2i", 0.1346, 0.9052, 0.6756], ["O", "2i", 0.1629, 0.1943, 0.3176], ["O", "2i", 0.2598, 0.8662, 0.4649], ["O", "2i", 0.2814, 0.3466, 0.8052]], "relaxed_in": "r²SCAN+rVV10", "starting_structure": "a measured one from the Crystallography Open Database"}, "values": {"neel_temperature_K": null, "mean_field_temperature_K": null, "curie_weiss_temperature_K": -105, "model_keeps_the_order": false, "magnon_bandwidth_meV": null, "mean_spins_with_what_they_induce_μB": {"Cu": 1.0}, "chief_couplings": [{"pair": "Cu–Cu", "distance_Å": 2.56, "neighbours": 1, "spins": "opposed", "J_meV": -27.1}, {"pair": "Cu–Cu", "distance_Å": 7.73, "neighbours": 1, "spins": "opposed", "J_meV": -0.03}, {"pair": "Cu–Cu", "distance_Å": 8.36, "neighbours": 2, "spins": "parallel", "J_meV": -0.02}]}, "ground_state": {"method": "r²SCAN+rVV10", "program": "dft", "energy_above_hull_meV_per_atom": 170, "magnetic_order": "antiferromagnetic"}, "notes_on_the_results": {"notes": ["They are fitted to E = −Σ J e·e over pairs of unit vectors, so a positive J favours parallel spins. There are 4 couplings, out to 8.6 Å, which take in those of longer bonds. Of the couplings, 1 is too small to tell from none, and taken as none. The fit misses the energies by 0.00 meV per spin, where those energies span 27 meV per spin.", "All of one atom's couplings add up to: Cu +27.0 meV. In such a sum each counts as positive where it favours this order. In the model, parallel spins lie 27 meV per spin above this order, with the structure held.", "Cooled in UppASD, the model ends in a spiral or canted state, 0.03 meV per spin below this order. That gain is 0.2% of the cooled state's energy. In that state the Cu–Cu pairs at 7.73 Å that are opposed in this order have a mean cosine of −0.83, and the Cu–Cu pairs at 8.36 Å that are parallel in this order have a mean cosine of −0.86.", "In a classical Monte Carlo (UppASD) it is disordered even at a twenty-fifth of the 105 K of mean field, so no ordering temperature or magnons are given. Its couplings of over a twentieth of the strongest join the spins only into small groups."]}, "run_times": {"this_property": ["r²SCAN+rVV10 single point, 11 runs (spin-polarised): from 17 s (72 atoms, 18 k-points) to 36 s (144 atoms, 12 k-points) on 16 vCPUs (AMD EPYC), summing to 5.4 min.", "UppASD, classical Heisenberg Monte Carlo temperature scan with the model's ground state (2 spins and 4 couplings per cell, supercells of some thousands of spins): 16 s on 16 vCPUs (AMD EPYC).", "Together these used 91 vCPU-minutes."]}}